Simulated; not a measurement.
{"formula": "FeCo7Rh2", "space_group": "P-1", "property": "magnetocrystalline anisotropy and orbital moments", "method": {"name": "r²SCAN with spin–orbit coupling, in the projected form, by second variation, summed by tetrahedra, without the spins' canting", "program": "dft", "known_error": "On 20 ferromagnetic metals in our tests, given their measured structures and orders, it had the measured easy direction for 16 and the anisotropy constant within a factor of two for 10, but another order can reverse its sign. r²SCAN has no unique form for spins that can tilt. On 60 random magnets with small cells, in the DFT code but with smearing, older PAW data and coarser k-meshes, the spin–orbit part in its multicollinear form, which we trust less, differed from the projected form's by a median of 21%, and had the other sign for 6."}, "notes": ["The anisotropy field is 2K/M, the magnetic hardness is √(K/μ₀M²), and the bound on the energy product is for a coercivity as large as that field.", "The anisotropy is for 0 K, and includes the dipolar energy. We haven't tested the orbital moments against measurements.", "An element's sites are numbered as they come in the structure.", "The remaining notes are on the crystal's structure and ground state.", "r²SCAN puts the magnetic metals Cr, Fe and Co too low in energy beside many of their compounds, so one that has been made can seem unstable, most of all where that element is among its competing phases.", "r²SCAN can give a metal moments that are too large, or that the real one lacks, and can choose the wrong order."], "caution": "The crystal's structure or ground state is in some doubt; see the notes after the results.", "values": {"anisotropy_constant_MJ_per_m3": 0.097, "anisotropy_energy_meV_per_magnetic_atom": 0.0089, "easy_axis": "[0.88 1 0.43]", "hard_axis": "[−0.88 0.25 1]", "direction_is_clear_of_the_k_point_error": true, "anisotropy_field_T": 0.14, "magnetic_hardness_parameter": 0.2, "bound_on_the_energy_product_kJ_per_m3": 179, "spin_magnetisation_T": 1.78, "orbital_moments_μB": {"spins along [0.88 1 0.43]": {"Fe": 0.059, "Co1": 0.077, "Co2": 0.087, "Co3": 0.081, "Co4": 0.082, "Rh": 0.056}, "spins along [1 −0.88 0.55]": {"Fe": 0.061, "Co1": 0.083, "Co2": 0.082, "Co3": 0.084, "Co4": 0.083, "Rh": 0.055}}}, "structure": {"cell": {"a": 4.409, "b": 4.42, "c": 6.766, "alpha": 102.51, "beta": 109, "gamma": 99.59}, "sites": [["Fe", "1a", 0, 0, 0], ["Co", "1g", 0, 0.5, 0.5], ["Co", "2i", 0.1999, 0.5943, 0.2011], ["Co", "2i", 0.3969, 0.6944, 0.8987], ["Co", "2i", 0.4039, 0.2082, 0.4015], ["Rh", "2i", 0.2085, 0.102, 0.7044]], "relaxed_in": "r²SCAN", "starting_structure": "a calculated one from the Alexandria database"}, "ground_state": {"method": "r²SCAN", "program": "dft", "energy_above_hull_meV_per_atom": 60, "magnetic_order": "ferromagnetic"}, "notes_on_the_results": {"notes": ["Spin–orbit coupling is added to the collinear state by second variation. In r²SCAN the spin moments within atomic spheres are Fe 3.06, Co1 2.02, Co2 2.03, Co3 2.01, Co4 2.05, Rh 0.85 μB. The magnetic atoms are taken to be those of Fe, Co1, Co2, Co3 and Co4.", "The easiest direction is [0.88 1 0.43]. Spins along [1 −0.88 0.55] cost 0.0089 meV per magnetic atom more, and along [−0.88 0.25 1], the hardest, 0.0461. The barrier between the first two is K = 0.097 MJ/m³, to within about 0.047 from the k-points and how they are summed.", "In meV per magnetic atom, the energy along [1 −0.88 0.55] less that along [0.88 1 0.43] is made of +0.0094 from spin–orbit coupling in second variation with smearing, −0.0009 from removing the smearing and +0.0004 from the dipolar fields between the atoms (without a sample's shape). Half the change in each element's spin–orbit energy is Fe +0.0030, Co −0.0079, Rh +0.0144. That splits what two elements cause together equally between them, and would add up to the first part if second order were exact.", "Orbital moments are means over a site's atoms, projected on orthogonalised (Löwdin) atomic orbitals, in second variation, and positive where parallel to the atom's spin.", "The dipolar part is summed over the spin density of the run without spin–orbit coupling. It leaves out each atom's field on itself, taking an atom to be all the points that lie nearest to it. With touching spheres as the atoms, it would be +0.0003 meV per magnetic atom, in place of +0.0004.", "In its projected form, r²SCAN sees the spin density only along the direction that is being tested, so a tilt of the spins away from that direction has no exchange field. Symmetry lets the spins cant when they lie along some of these directions. The projected form leaves out the energy of that canting, which can exceed the whole anisotropy, and reverse its sign.", "The finest k-mesh has 3,240 points. The directions' energies are summed on it by tetrahedra, which have no smearing but converge more slowly with the k-mesh. The density, the spin and orbital moments and the elements' shares have a Gaussian smearing of 0.1 eV. The PAW data and the cutoff, of 561 eV, are the defaults of the DFT code.", "The remaining notes are on the crystal's structure and ground state.", "The ground state leaves out spin–orbit coupling, which is strong on Rh, and can change or remove the moments, and with them the order and any gap."]}, "run_times": {"this_property": ["r²SCAN single point (10 atoms, 405 k-points, spin-polarised): 56 s on 16 vCPUs (Intel Xeon).", "NumPy and SciPy, dipolar sum over the spin density: 4 s on 16 vCPUs (Intel Xeon).", "r²SCAN single point with force-theorem magnetic anisotropy, continued from the converged state (10 atoms, 405 k-points, 3,240-point k-mesh for the non-self-consistent bands, spin-polarised): 12 min on 16 vCPUs (Intel Xeon).", "Together these used 3.6 vCPU-hours."]}}